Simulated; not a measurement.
{"formula": "SrAgAsO4", "space_group": "Cmcm", "property": "point defect", "of": {"defect": "Gd on Ag's site"}, "method": {"name": "HSE06 supercell at one k-point, with the atoms held where r²SCAN left them after a search in PBEsol, and corrected for its size, with the 4f electrons of Gd held in the core, as many as Gd³⁺ has", "program": "VASP 6.6.1, with our DFT code for the band gap and the permittivities, and pydefect 0.10.1 for the correction", "known_error": "This sort of defect wasn't checked systematically, but donors' levels deeper than 0.1 eV were 0.3 eV from measured ones on average, and anion vacancies' 0.5 eV; any level at which the 4f shell of Gd gains or loses an electron is missing, and so is any charge that needs one."}, "notes": ["Charges from +2 to 0 were calculated, in a supercell of 84 atoms whose images lie 9.7 Å apart. There, at one mean-value k-point, away from Γ, VASP relaxed 13 defect structures with PBEsol, and then, with r²SCAN, the best at each charge that the defect held. A relaxation stops, often at its first step in the second functional, once it is predicted to gain under 4 meV more in the first or 8 meV in the second, and that gain is counted. One that runs out of steps may have up to 50 meV left. The size correction (after Kumagai and Oba) uses a static permittivity of 7.4 to 13.7 by axis.", "Only the nearest neighbours are listed, so longer bonds may be left out.", "The remaining notes are on the crystal's structure and ground state.", "r²SCAN puts Cu's and Ag's filled d levels too high, so such a compound's gap is typically 0.8 to 1.5 eV too narrow, and can close."], "caution": "Some of these results are doubtful; see the notes after them.", "values": {"host_band_gap_eV": 3.12, "stable_charges": null, "transition_levels": [{"charges": "+2/0", "above_valence_band_eV": null, "below_conduction_band_eV": null}]}, "structure": {"cell": {"a": 6.1, "b": 9.677, "c": 7.206}, "sites": [["Ag", "4c", 0, 0.3146, 0.25], ["Sr", "4a", 0, 0, 0], ["As", "4c", 0, 0.647, 0.25], ["O", "8f", 0, 0.2521, 0.5593], ["O", "8g", 0.2231, 0.541, 0.25]], "relaxed_in": "r²SCAN", "starting_structure": "a calculated one, made by putting other elements into a structure from the Materials Project or the Crystallography Open Database and relaxing it with the learned potential PET-OMat"}, "ground_state": {"method": "r²SCAN", "program": "our DFT code", "energy_above_hull_meV_per_atom": 37, "magnetic_order": "none"}, "notes_on_the_results": {"notes": ["VASP then ran HSE06 on two of the defect's structures and on the perfect cell, with the atoms held. Those are the states that were stable in r²SCAN or might become so, and the hybrid hasn't tested any other charge. The valence-band top is the perfect cell's highest level, moved by r²SCAN's step from its k-point to the true top, and the gap of 3.1 eV is HSE06's by our DFT code.", "As the Fermi level rises through the gap, the defect's charge seems to go from +2 to 0. (+2/0) isn't settled: at a charge of +1, the search for a trapped electron found only one that has at most a quarter of its orbital on any one atom, and whose depth this method can't give. Such a carrier can still be a small polaron that one atom shares with its neighbours. By r²SCAN or r²SCAN+rVV10, with the self-interaction taken out, most that we examined had over two thirds of their orbital on seven atoms. Whatever that state's energy, the charges +2 and 0 cross 2.60 eV above the valence-band top and 0.53 eV below the conduction-band bottom. The charge of 0 may not be stable at all, since the state at a charge of +1 may lie lower. No negative state was found to be stable in the gap.", "Counting from the valence-band top, the study from r²SCAN's energies, in the same gap, has (+2/0) unsettled at 2.44 eV. Not all of that study's levels are settled.", "At a charge of +2, it has 6 O at 2.27 to 2.53 Å, where Ag had 4 O at 2.31 to 2.58 Å, and lies 0.4 Å off the site. At a charge of 0, it has 4 O at 2.02 to 2.32 Å, where Ag had 4 O at 2.31 to 2.58 Å, and one O atom has moved 1.3 Å off its site.", "At a charge of 0 at least one starting structure didn't settle, or rearranged the whole cell, and is left out. The 4f electrons of Gd are held in the core, so any band edge, level or trapping that they would bring is left out. No run was made at a negative charge, since the search stops where PBEsol shows no level of the defect's own for more electrons, so such a state isn't ruled out.", "HSE06 often makes so wide a gap too narrow, by a few tenths of an eV or, in the widest, by over 2 eV, so levels may lie further from one edge or both than is given, and one just inside the true gap may be missed."]}, "run_times": {"this_property": ["Our DFT code, r²SCAN single point (14 atoms, 48 k-points): 7 s on 4 vCPUs (Intel Xeon).", "Our DFT code, HSE06 single point with band energies (14 atoms, 48 k-points, bands at 3 k-points): 52 s on 16 vCPUs (AMD EPYC).", "Our DFT code, r²SCAN single point with band energies (14 atoms, 90 k-points, bands at 4 k-points): 12 s on 4 vCPUs (Intel Xeon).", "Our DFT code, r²SCAN DFPT Γ-point phonons, permittivity and Born charges with their ground state (14 atoms, 72 k-points, further k-points of its own for the field's response): 6.0 min on 4 vCPUs (AMD EPYC 7R43).", "pydefect, finite-size charge corrections, 16 runs: 2 to 6 s each on 4 vCPUs, summing to 46 s.", "Its runs, timed or not, include those on the perfect crystal, and the semilocal search for the defect's structures."]}}